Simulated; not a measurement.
{"series": "Scattering at the faces of Rh (fcc), with about one further layer's atoms, heaped two layers high about one point", "what_changes": "the face", "about": "These values are gathered from the members' own records, and the series may have further members that aren't given here. A pair of members is compared in the methods that have both. The methods disagree on it if two put it in opposite orders, each by more than any stated margin, and it's otherwise too close to tell if one is within that margin. Signs are counted likewise. A percentage is null where the mean size is within the margin. Agreement between methods doesn't show that they're right.", "quantities": [{"quantity": "drift_lost", "methods_and_checks": ["Plane-wave PAW DFT in the DFT code gave the probabilities with which the face reflects each Bloch state at the Fermi level of a half-infinite crystal into each other one. Boltzmann's equation then gave what that costs a current along the face, with the crystal's own band velocities and one mean free path for all states. Nothing is fitted. Structures were relaxed in r²SCAN (with rVV10 under a sheet), in cells about 1 nm wide, but for steps and ordered layers. A learned potential first relaxed any defects and roughness, and annealed or melted any cover that was laid at random, which may have ordered. All methods share those structures. Faces and their endings were chosen by their geometry, and not by their energies. drift_lost is 0 for a face that keeps every electron's velocity along it, and 1 for a diffuse one, and it passes 1 where electrons are turned back. One minus it is the specularity that gives a thick film the same resistivity under Fuchs' boundary condition on this crystal's own Fermi surface. That isn't the one that the free-electron formula would fit, nor the share that keeps its wavevector. The added resistivity times the thickness is for one such face on a film that is much thicker than the mean free path, and doesn't depend on that path. Both are means over the current's directions in the face, unless one is named. A point defect's cross-section is the rise in drift_lost over the flat bare face's, times the area for each defect. The atoms are frozen. Left out are roughness on scales beyond the cell, any conduction by surface states or by a covering layer itself, collisions while an electron lingers at the face, and a thin film's own quantised bands. This method missed its lab check. The main method differed from 14 measured rises in resistivity of thin single-crystal films, of 6 elemental metals, by a factor of 1.8 on average (all too low), with a guessed roughness or cover and the other face diffuse. In the one magnet it was over fourfold too low. It differed from 12 measured effects of covering or roughening a face by a factor of 2.0 on average, and on differences between one metal's covers did hardly better than predicting none. Nearly all of those measurements are from one laboratory. No compound has a firm check. Earlier calculations of scattering at faces missed too. For adsorbates in eight small cells, a cutoff of 570 eV, a thicker slab and a denser self-consistent mesh each moved drift_lost by at most 1.5%, four times the summed k-points by at most 3% (but one bare face's by 7%), and a deeper and finer relaxation by at most 6%. Cells 1.5 times as wide moved it by at most 3% for four rough faces and by +13% for an oxidised one, and raised four lone adsorbates' cross-sections by 0 to 23%. A smearing of 0.2 eV can itself change a face's reflections. Quantum wave packets, in tight-binding models fitted to DFT, were run on wide unrelaxed films 4 to 10 nm thick, with a lifetime of 15 fs. Their rise over the bulk's resistivity was the following multiple of this model's for the same finite film: 1.07 to 1.4 for rough Cu(111) and Cu(100), 1.4 to 1.6 for rough Rh(111), 1.6 to 2.4 for rough Mo(100), 0.8 to 0.9 for flat Cu(111), 1.2 to 1.3 for flat Rh(111), and 1.6 to 1.9 for flat Mo(100). On flat Cu(100) they gave a rise of 2 to 4%, where this model gives under 0.5%."], "members": [{"member": "Rh(111)", "note": "It has one in each 100 Å². A whole layer of the conductor is 2.19 Å thick.", "r²SCAN": 0.939, "PBEsol": 0.939, "LAK": 0.957}, {"member": "Rh(100)", "note": "It has one in each 116 Å². A whole layer of the conductor is 1.9 Å thick.", "r²SCAN": 0.962, "PBEsol": 0.942, "LAK": 0.981}], "agreement": {"margin": 0.02, "all methods": {"on_each_member's_sign": {"agree": 2, "disagree": 0}, "on_each_pair's_order": {"agree": 0, "disagree": 0, "too_close_to_tell": 1}}, "PBEsol against r²SCAN": {"on_each_member's_sign": {"agree": 2, "disagree": 0}, "on_each_pair's_order": {"agree": 0, "disagree": 0, "too_close_to_tell": 1}, "mean_difference": -0.01, "mean_absolute_difference_as_percent_of_the_mean_size": 1.1, "mean_absolute_difference_in_changes_between_members_as_percent_of_their_mean_size": 87.0}, "LAK against r²SCAN": {"on_each_member's_sign": {"agree": 2, "disagree": 0}, "on_each_pair's_order": {"agree": 1, "disagree": 0}, "mean_difference": 0.0185, "mean_absolute_difference_as_percent_of_the_mean_size": 1.9, "mean_absolute_difference_in_changes_between_members_as_percent_of_their_mean_size": 4.3}}}, {"quantity": "one face's added resistivity times the film's thickness, in µΩ cm nm", "methods_and_checks": ["Plane-wave PAW DFT in the DFT code gave the probabilities with which the face reflects each Bloch state at the Fermi level of a half-infinite crystal into each other one. Boltzmann's equation then gave what that costs a current along the face, with the crystal's own band velocities and one mean free path for all states. Nothing is fitted. Structures were relaxed in r²SCAN (with rVV10 under a sheet), in cells about 1 nm wide, but for steps and ordered layers. A learned potential first relaxed any defects and roughness, and annealed or melted any cover that was laid at random, which may have ordered. All methods share those structures. Faces and their endings were chosen by their geometry, and not by their energies. drift_lost is 0 for a face that keeps every electron's velocity along it, and 1 for a diffuse one, and it passes 1 where electrons are turned back. One minus it is the specularity that gives a thick film the same resistivity under Fuchs' boundary condition on this crystal's own Fermi surface. That isn't the one that the free-electron formula would fit, nor the share that keeps its wavevector. The added resistivity times the thickness is for one such face on a film that is much thicker than the mean free path, and doesn't depend on that path. Both are means over the current's directions in the face, unless one is named. A point defect's cross-section is the rise in drift_lost over the flat bare face's, times the area for each defect. The atoms are frozen. Left out are roughness on scales beyond the cell, any conduction by surface states or by a covering layer itself, collisions while an electron lingers at the face, and a thin film's own quantised bands. This method missed its lab check. The main method differed from 14 measured rises in resistivity of thin single-crystal films, of 6 elemental metals, by a factor of 1.8 on average (all too low), with a guessed roughness or cover and the other face diffuse. In the one magnet it was over fourfold too low. It differed from 12 measured effects of covering or roughening a face by a factor of 2.0 on average, and on differences between one metal's covers did hardly better than predicting none. Nearly all of those measurements are from one laboratory. No compound has a firm check. Earlier calculations of scattering at faces missed too. For adsorbates in eight small cells, a cutoff of 570 eV, a thicker slab and a denser self-consistent mesh each moved drift_lost by at most 1.5%, four times the summed k-points by at most 3% (but one bare face's by 7%), and a deeper and finer relaxation by at most 6%. Cells 1.5 times as wide moved it by at most 3% for four rough faces and by +13% for an oxidised one, and raised four lone adsorbates' cross-sections by 0 to 23%. A smearing of 0.2 eV can itself change a face's reflections. Quantum wave packets, in tight-binding models fitted to DFT, were run on wide unrelaxed films 4 to 10 nm thick, with a lifetime of 15 fs. Their rise over the bulk's resistivity was the following multiple of this model's for the same finite film: 1.07 to 1.4 for rough Cu(111) and Cu(100), 1.4 to 1.6 for rough Rh(111), 1.6 to 2.4 for rough Mo(100), 0.8 to 0.9 for flat Cu(111), 1.2 to 1.3 for flat Rh(111), and 1.6 to 1.9 for flat Mo(100). On flat Cu(100) they gave a rise of 2 to 4%, where this model gives under 0.5%."], "members": [{"member": "Rh(111)", "note": "It has one in each 100 Å². A whole layer of the conductor is 2.19 Å thick.", "r²SCAN": 4.87, "PBEsol": 4.9, "LAK": 4.96}, {"member": "Rh(100)", "note": "It has one in each 116 Å². A whole layer of the conductor is 1.9 Å thick.", "r²SCAN": 6.4, "PBEsol": 6.31, "LAK": 6.47}], "agreement": {"margin": 0.3, "all methods": {"on_each_member's_sign": {"agree": 2, "disagree": 0}, "on_each_pair's_order": {"agree": 1, "disagree": 0}}, "PBEsol against r²SCAN": {"on_each_member's_sign": {"agree": 2, "disagree": 0}, "on_each_pair's_order": {"agree": 1, "disagree": 0}, "mean_difference": -0.03, "mean_absolute_difference_as_percent_of_the_mean_size": 1.1, "mean_absolute_difference_in_changes_between_members_as_percent_of_their_mean_size": 7.8}, "LAK against r²SCAN": {"on_each_member's_sign": {"agree": 2, "disagree": 0}, "on_each_pair's_order": {"agree": 1, "disagree": 0}, "mean_difference": 0.08, "mean_absolute_difference_as_percent_of_the_mean_size": 1.4, "mean_absolute_difference_in_changes_between_members_as_percent_of_their_mean_size": 1.3}}}]}